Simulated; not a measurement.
{"formula": "Pd2Au6Ga", "space_group": "P-1", "property": "Bader charges", "method": {"name": "r²SCAN, with Bader's analysis of the density", "program": "our DFT code", "known_error": "In our tests on over 100 crystals, our DFT code's and VASP's mean charges of an element differed by 0.01 e in the median, and by about 0.3 e at most, in perchlorates, where our DFT code's match a calculation with all the electrons."}, "notes": ["A Bader charge is not an oxidation state: in a salt it's usually smaller, and in an alloy it also counts how the atoms share the space.", "Our own script averages the atoms' charges, and gives any maximum of the density on a bond between two like atoms of a non-metal or metalloid to those atoms.", "Electrons between the atoms, as in an electride, count as an atom's unless the density has a maximum there.", "The values leave out spin–orbit coupling."], "values": {"mean_charges_e": {"Pd": -0.01, "Au": -0.13, "Ga": 0.77}, "mean_basin_volumes_Å3": {"Pd": 15.9, "Au": 17.8, "Ga": 12.1}}, "structure": {"cell": {"a": 5.052, "b": 5.05, "c": 6.139, "alpha": 77.33, "beta": 86.58, "gamma": 80.86}, "sites": [["Pd", "2i", 0.3012, 0.6878, 0.3096], ["Au", "2i", 0.129, 0.5798, 0.7672], ["Au", "2i", 0.2346, 0.124, 0.5621], ["Au", "2i", 0.4207, 0.224, 0.1089], ["Ga", "1a", 0, 0, 0]], "relaxed_in": "r²SCAN", "starting_structure": "a calculated one from the Alexandria database"}, "ground_state": {"method": "r²SCAN", "program": "our DFT code", "energy_above_hull_meV_per_atom": 85, "magnetic_order": "none"}, "run_times": {"this_property": ["Our DFT code, r²SCAN single point with Bader charges (9 atoms, 640 k-points): 20 s on 16 vCPUs (AMD EPYC)."]}}